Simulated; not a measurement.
{"formula": "ZnV3O8", "space_group": "Iba2", "property": "piezoelectric response", "method": {"name": "r²SCAN+U (U = 1 eV on V), from the Berry phases and stresses of strained cells, the Born charges and the vibrations at Γ, at 0 K, with those charges from Berry phases, and with the electronic permittivity in HSE06, in its magnetic order", "program": "dft", "known_error": "In our tests of r²SCAN on three crystals like wurtzite, d₃₃ was 2 to 20% from the measured one, and a soft crystal's coefficients, or those whose electrons' and atoms' parts largely cancel, can be much further off; none of those tests was on a magnet."}, "notes": ["Perturbation theory here doesn't take r²SCAN with spin, so the electronic permittivity, on which k² and g rest in part, is HSE06's. In our tests HSE06's electronic permittivity was 5% below the measured one in MnO, and 7 to 25% below PBEsol+U's in four oxides.", "The coefficients are the independent ones of one domain, in Voigt's notation, with x along a and y in the plane of a and b. e is for a held strain, and d for a free crystal.", "The remaining notes are on the crystal's structure and ground state.", "r²SCAN+U can choose the wrong magnetic order, or give one to a crystal that really has none.", "A U can give moments to a compound with one d electron that really has none, as it does the metal SrVO₃, and VO₂, whose ions really pair."], "caution": "The crystal's structure or ground state is in some doubt; see the notes after the results.", "structure": {"cell": {"a": 9.831, "b": 14.295, "c": 8.417}, "sites": [["Zn", "8c", 0.1723, 0.1561, 0], ["V", "8c", 0.0561, 0.298, 0.6943], ["V", "8c", 0.1591, 0.1505, 0.3836], ["V", "8c", 0.1677, 0.4777, 0.1891], ["O", "8c", 0.0105, 0.1103, 0.4357], ["O", "8c", 0.018, 0.4203, 0.6838], ["O", "8c", 0.0876, 0.2334, 0.2044], ["O", "8c", 0.1449, 0.2624, 0.5316], ["O", "8c", 0.1509, 0.2732, 0.8566], ["O", "8c", 0.2277, 0.4229, 0.0293], ["O", "8c", 0.2247, 0.0814, 0.1997], ["O", "8c", 0.2173, 0.4199, 0.3454]], "relaxed_in": "r²SCAN+U (U = 1 eV on V)", "starting_structure": "a measured one from the Crystallography Open Database"}, "values": {"largest_longitudinal_e_C_per_m2": 0.18, "largest_longitudinal_d_pC_per_N": 1.7, "largest_shear_d_pC_per_N": 3.8, "size_of_hydrostatic_d_pC_per_N": 0.6, "largest_longitudinal_g_mV_m_per_N": 16.6, "largest_thickness_coupling_k2_percent": 0.2, "largest_shear_thickness_coupling_k2_percent": 0.6, "largest_clamped_film_e31f_C_per_m2": 0.36, "largest_harvesting_figure_GPa": 1.3, "e_C_per_m2": {"e15": 0.1, "e24": -0.09, "e31": -0.07, "e32": -0.33, "e33": 0.06}, "d_pC_per_N": {"d15": 1.9, "d24": -1.9, "d31": 0.3, "d32": -2.6, "d33": 1.7}, "elastic_constants_GPa": {"C11": 206, "C12": 103, "C13": 84.1, "C22": 194, "C23": 89.0, "C33": 158, "C44": 45.5, "C55": 49.7, "C66": 40.7}}, "ground_state": {"method": "r²SCAN+U", "program": "dft", "energy_above_hull_meV_per_atom": 0, "magnetic_order": "ferromagnetic", "kind_of_order_is_decided_in_this_method": false}, "notes_on_the_results": {"notes": ["The longitudinal e is largest in size along (x, y, z) = (0.00, 0.84, 0.54), at −0.18 C/m². Of that, +0.05 comes from the electrons with the atoms held, and −0.23 from the atoms' shifts, to which the vibration at 146 cm⁻¹ (42% V, 41% O and 17% Zn, by kinetic energy) gives −0.15.", "A plate's most nearly longitudinal thickness vibration has a coupling k² of up to 0.2%, with the plate's normal along (x, y, z) = (0.00, 0.82, 0.58). Along it, the static permittivity with the cell held is 12.5, and the stiffness against stretching is 184 GPa. A shear thickness vibration's k² is up to 0.6%, with the normal along (x, y, z) = (0.00, 0.51, 0.86). Its motion is along (x, y, z) = (0.00, 0.82, −0.57), with an e of 0.16 C/m² in size and a stiffness at zero field of 43.3 GPa. The static permittivity along that normal is 12.0.", "In a film that its substrate holds in the plane, the transverse coefficient e₃₁,f, which is the charge on its faces for a stretch in the plane, is up to 0.36 C/m² in size, with the film's normal along c. With that normal, e₃₁,f is −0.36 C/m² for a stretch along (x, y, z) = (0.00, 1.00, 0.00), against −0.10 for one across that. Of the −0.36, −0.14 comes from the electrons with the atoms held, and −0.22 from the atoms' shifts, to which the vibration at 146 cm⁻¹ (42% V, 41% O and 17% Zn, by kinetic energy) gives −0.33. The harvesting figure e₃₁,f²/ε is up to 1.3 GPa, with the normal along c, where the film's relative permittivity is 11.7.", "In size, the largest longitudinal d is 1.7 pC/N, along c. The largest voltage coefficient g of a plate with electrodes on its faces, which is d over the free crystal's permittivity, both along its normal, is 16.6 mV m/N, along c. The largest shear coefficient of any cut is 3.8 pC/N in size, with the field along (x, y, z) = (0.00, 0.53, 0.85), and the shear in a plane that contains the field. The hydrostatic coefficient, which is the polarisation that an equal pressure on all sides gives, is 0.6 pC/N in size. For a field along the polar axis, in whichever sense gives the larger result, the least of the three principal strain coefficients is −1.7 pC/N.", "For comparison, the crystal was relaxed again and calculated wholly in PBEsol, with a U of 2.4 eV on V. Its volume there is 0.2% smaller. That gives a largest longitudinal e of 0.21 C/m² and d of 1.8 pC/N. That relaxation, and any run in PBEsol with phonons or Berry phases, count in this record's times, but not in its values.", "The remaining notes are on the crystal's structure and ground state.", "The magnetic order is undecided, since the lowest states are too close to rank with confidence.", "The gap depends on the order: in r²SCAN+U and on the same k-points, another state, with opposed spins and no net moment, has a gap that is 0.06 eV wider."]}, "run_times": {"this_property": ["r²SCAN+U finite-difference Γ-point phonons with their ground state (48 atoms, 32 k-points, spin-polarised): 92 min on 16 vCPUs (AMD EPYC).", "r²SCAN+U single point with Berry-phase polarisation, 80 runs (48 atoms, 4×4×4 k-mesh, spin-polarised): 5.2 to 16 min each on 16 vCPUs (AMD EPYC), summing to 12 h.", "HSE06 single point (48 atoms, 16 k-points, spin-polarised): 18 min on 16 vCPUs (AMD EPYC).", "HSE06 DFPT permittivity and Born charges with their ground state (48 atoms, 16 k-points, spin-polarised): 98 min on 32 vCPUs (AMD EPYC).", "PBEsol+U single point, 2 runs (48 atoms, 16 k-points, spin-polarised): 29 to 33 s each on 4 vCPUs (AMD EPYC).", "PBEsol+U single point (48 atoms, 72 k-points, spin-polarised): 46 s on 16 vCPUs (AMD EPYC).", "PBEsol+U search for the lowest filling of the orbitals (48 atoms, 9 k-points, spin-polarised, light settings): 45 s on 4 vCPUs (AMD EPYC).", "PBEsol+U relaxation (48 atoms, 16 k-points, spin-polarised, 7 steps): 39 s on 16 vCPUs (AMD EPYC).", "PBEsol+U single point with band energies, 2 runs (48 atoms, 72 k-points, spin-polarised): 76 s (bands at 20 k-points) and 99 s (bands at 57 k-points) on 16 vCPUs (AMD EPYC).", "PBEsol+U DFPT Γ-point phonons, permittivity and Born charges with their ground state (48 atoms, 48 k-points, 4×4×4 k-mesh for the field's response in a reduced basis, spin-polarised): 3.8 h on 32 vCPUs (AMD EPYC).", "PBEsol+U single point with Berry-phase polarisation, 7 runs (48 atoms, 4×4×4 k-mesh, spin-polarised): 6.1 to 7.4 min each on 16 vCPUs (AMD EPYC), summing to 47 min.", "Together these used 415 vCPU-hours."]}}